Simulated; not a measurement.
{"formula": "PtAuSn4", "space_group": "P4/mmm", "property": "relaxed structure and formation energy", "method": {"name": "r²SCAN", "program": "dft", "known_error": "On alloys and other crystals with few anions or none in our tests, it missed measured formation enthalpies by 0.05 eV per atom and volumes by 1.5% on average. Its competing phases and elements may have used any of our builds. Put on one zero, their energies agreed within 0.13 meV per atom in nine of ten, but about one magnetic run in fifty ended in another state."}, "notes": ["A learned potential took the relaxation's first steps, and DFT finished it. No distortion of lower symmetry was looked for, except any that an order of spins or orbitals brings, so the crystal may be unstable against one.", "The values with spin–orbit coupling rest on a further run, with no atom moved. All the others leave it out.", "The hull is built from a list of measured and predicted phases of these elements, in the same method. Most of those were relaxed by a learned potential and then loosely by DFT, which in a few left the potential's cell as it was.", "In our tests the cohesive energies of 22 transition metals missed by 0.4 eV per atom on average, and a compound carries its elements' errors in proportion.", "The states at the Fermi level are averaged over about 0.1 eV.", "The formation energy is relative to fcc Pt, fcc Au and grey Sn.", "Our list of phases has no other structure of this formula, so none was compared.", "r²SCAN puts grey tin, the reference for Sn, about 0.1 eV per atom too far below white tin, the metal (against the real difference in Mehl et al., arXiv:2010.07168). So a metal's formation energy can be about 0.1 eV too high for each Sn atom, as our fit to measured intermetallics also finds, with a wide scatter. That changes its energy above the hull only where elemental Sn is a competing phase."], "values": {"formation_energy_eV_per_atom": -0.225, "energy_above_hull_meV_per_atom": 42, "cohesive_energy_eV_per_atom": 3.92, "band_gap_eV": 0.0, "states_at_fermi_level_per_eV_per_atom": 0.39, "unenhanced_sommerfeld_coefficient_mJ_per_K2_per_mol_of_atoms": 0.92, "density_g_per_cm3": 9.99, "volume_Å3_per_atom": 24.02, "magnetic_order": "none", "formation_energy_with_spin_orbit_eV_per_atom": -0.22, "band_gap_with_spin_orbit_eV": 0.0, "states_at_fermi_level_with_spin_orbit_per_eV_per_atom": 0.39, "dimensions_of_bonding": 3, "is_polar": false, "nearest_neighbours_Å": {"Pt–Sn": 2.83, "Au–Sn": 2.89}, "neighbours": {"Pt": "8 Sn at 2.83 Å [cube]", "Au": "8 Sn at 2.89 Å [cube]", "Sn": "2 Pt at 2.83 Å, 2 Au at 2.89 Å and 6 Sn (1 at 3.22, 4 at 3.29 and 1 at 3.44 Å)"}, "lowest_mixture_of_other_formulas": [{"formula": "PtSn2", "space_group": "Fm-3m", "share_of_atoms": 0.5, "formation_energy_eV_per_atom": -0.438, "structure_is_from": "the Materials Project"}, {"formula": "Au2Sn3", "space_group": "Pnma", "share_of_atoms": 0.417, "formation_energy_eV_per_atom": -0.115, "structure_is_from": "our own calculations"}, {"formula": "Sn", "share_of_atoms": 0.083}], "energy_above_that_mixture_meV_per_atom": 42}, "structure": {"cell": {"a": 4.651, "c": 6.663}, "sites": [["Pt", "1a", 0, 0, 0], ["Au", "1d", 0.5, 0.5, 0.5], ["Sn", "4i", 0, 0.5, 0.2416]], "relaxed_in": "r²SCAN", "before_relaxation": {"source": "a calculated one from the Alexandria database", "space_group": "P4/mmm", "cell": {"a": 4.703, "c": 6.742}, "sites": [["Pt", "1a", 0, 0, 0], ["Au", "1d", 0.5, 0.5, 0.5], ["Sn", "4i", 0, 0.5, 0.2409]]}}, "notes_on_the_results": {"notes": ["The relaxed crystal is itself among the listed phases, one from Alexandria.", "No lower state came from starting with parallel spins."]}, "run_times": {"relaxation_and_ground_state": ["The learned potential PET-MAD, first guess at the structure, which DFT may not use (6 atoms): 12 s on 4 vCPUs (AMD EPYC).", "r²SCAN single point, 5 runs (6 atoms): from 6 s (216 k-points, light settings) to 12 s (640 k-points) on 4 vCPUs (AMD EPYC), summing to 46 s.", "r²SCAN relaxation (6 atoms, 256 k-points, 5 steps): 13 s on 4 vCPUs (AMD EPYC).", "r²SCAN relaxation (6 atoms, 640 k-points, 5 steps): 9 s on 16 vCPUs (AMD EPYC).", "r²SCAN single point with band energies (6 atoms, 294 k-points, bands at 157 k-points): 12 s on 4 vCPUs (AMD EPYC).", "r²SCAN single point with density of states (6 atoms, 245 k-points, 1,960-point k-mesh for the density of states): 12 s on 4 vCPUs (AMD EPYC).", "r²SCAN+SOC single point with density of states (6 atoms, 245 k-points, 1,960-point k-mesh for the density of states): 25 s on 16 vCPUs (AMD EPYC).", "Together these used 15 vCPU-minutes."]}}